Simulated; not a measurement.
{"material": "amorphous SiO₂/largely crystalline HfO₂ with an oxide layer of 50% Ba and 50% Nb", "family": "dipole layers between amorphous silica and largely crystalline hafnia", "design": {"dopant": "Ba", "codopant": "Nb", "share": 50}, "added_cations_1e14_per_cm2": {"Ba": 3.63, "Nb": 3.63}, "method": "Learned potentials made this structure. NEP89 quenched the two films, and PET-MAD relaxed them, and then, with every mass set to 25 u, melted the middle of the stack at 5000 K, held it at 3200 K for 4.5 ps, cooled it to 1400 K in 9 ps and then to 100 K, and relaxed it. r²SCAN at 500 eV (PAW, Γ point, dipole correction) then relaxed it for up to 12 steps, towards 0.12 eV/Å. Atoms tagged 0 stayed where the potentials put them, and those tagged 2 moved as one body. The undoped stacks' and crystalline oxides' values were calculated beforehand in the DFT code, with the same PAW files. A threshold shift is the vacuum step of a blank, which is the same stack with a layer of HfO₂, less this stack's.", "check_against_measurements": "This method missed its check: for six elements, differences between mean shifts were 0.32 V off, where 0.25 was allowed and predicting no change gives 0.44. That supports a large change's direction, and not its size. The other quantities are unchecked. No measured shift was compared for Ba. No measured shift was compared for Nb.", "limits": "There is no silicon channel, gate metal or fixed charge, and the layer was put at the interface by hand. The potentials have no explicit long-range electrostatics. PET-MAD's energies favour large dipoles more than r²SCAN's do, so it probably exaggerates differences between layers. The slab's free faces can set its gap. The melt's height is fixed by an assumed volume for each oxide, which the added thickness mostly repeats.", "note": "This is one small glass. Its step scatters from glass to glass by 0.6 to 1.2 V, depending on the layer, so only the mean of many is a prediction. A state's shares are as the DFT code divides it among the atoms, and another division would give other shares.", "zero_of_the_shifts": "The blank only adds HfO₂ to HfO₂, which should shift nothing, yet its vacuum step lies 0.26 ± 0.05 V from that of the stack with no layer, for an unknown cause. So the zero of these shifts is unsure by about that much, and those from the blank were mostly more negative than the measured ones.", "threshold_shift_of_all_cells_V": {"mean": -0.804, "standard_error": 0.074, "cells": 128, "mean_from_the_stack_with_no_layer": -0.539}, "r2SCAN": {"vacuum_step_hafnia_less_silica_eV": -1.211, "slab_gap_eV": 3.427, "highest_filled_state_shares": {"O": 0.94, "Si": 0.05, "Hf": 0.0, "Ba": 0.01, "Nb": 0.0}, "lowest_empty_state_shares": {"O": 0.33, "Si": 0.0, "Hf": 0.09, "Ba": 0.01, "Nb": 0.57}, "threshold_shift_V": 0.156, "largest_force_left_eV_per_angstrom": 0.09, "dopants": {"Ba": {"effective_coordination_number": 5.64, "oxygen_bond_angstrom": 2.738, "share_of_its_oxygens_on_Si": 0.27, "share_of_its_oxygens_on_Hf": 0.5}, "Nb": {"effective_coordination_number": 4.27, "oxygen_bond_angstrom": 1.895, "share_of_its_oxygens_on_Si": 0.11, "share_of_its_oxygens_on_Hf": 0.61}}, "Si_O_Si_bridges": 46, "oxygens_on_one_Si": 4, "O_O_bonds": 0}, "structure_from_the_learned_potentials": {"cell_angstrom": [10.5, 10.5, 30.0], "elements": "O Si O O O Si Si Si Si O O Si O O Si O O Si O O O Si O O O O O Si Si Si O O O O O Si O Si O Si O O O Si Si O O O Si Si O O Si O Si O O O O O O Si O O Si O O O O O O Si Hf O O Hf O Hf O Hf O O Hf O Hf O O O O O Hf Hf Hf O O Hf O O O Hf O Hf O Hf O O O O Hf Hf Hf Hf O Hf O O O Hf O O O O O Hf O Hf O O O O Hf O O O O Hf O O O O O Hf O O Ba O Nb Nb O O O O Nb O O O O O O Ba O O Nb Ba Ba O", "tags": "0001011010000111101011011110001101000101110000011001111010000110010101112222112111222211111122212211222211112211122221122121221111122111212222111111111111111111111111", "positions_angstrom": [[9.705, 2.914, 5.395], [5.353, 4.503, 6.805], [2.316, 9.972, 5.919], [6.454, 3.622, 10.714], [0.91, 6.389, 7.735], [8.997, 6.2, 12.203], [4.594, 9.283, 11.498], [0.956, 6.766, 6.136], [2.413, 7.276, 11.573], [6.154, 0.969, 8.001], [7.594, 1.298, 5.833], [10.492, 2.656, 8.545], [0.578, 3.699, 7.449], [7.452, 8.856, 10.15], [5.763, 2.179, 11.142], [1.683, 7.318, 10.126], [1.978, 10.075, 10.38], [9.18, 1.547, 6.171], [4.99, 9.768, 10.021], [6.654, 5.392, 6.426], [1.314, 3.409, 11.679], [1.937, 9.919, 11.995], [1.204, 1.643, 8.923], [0.714, 0.248, 12.659], [7.683, 6.176, 13.17], [6.012, 9.438, 12.316], [9.493, 4.675, 12.042], [7.882, 5.614, 7.432], [3.874, 9.891, 6.456], [2.011, 6.292, 8.921], [1.664, 8.398, 12.454], [6.406, 6.26, 10.092], [5.508, 2.968, 6.288], [2.347, 5.787, 12.141], [10.183, 0.298, 5.822], [0.75, 9.684, 6.385], [4.953, 0.424, 5.753], [7.656, 7.298, 9.731], [9.308, 1.839, 7.77], [2.522, 4.411, 11.199], [10.02, 0.164, 10.255], [3.972, 3.911, 11.458], [0.666, 5.363, 5.313], [6.073, 1.426, 6.435], [3.725, 6.947, 6.618], [9.153, 5.271, 6.587], [5.13, 4.514, 8.426], [2.17, 4.85, 9.64], [10.218, 3.408, 11.422], [10.303, 4.247, 6.128], [4.221, 5.457, 6.161], [9.921, 3.38, 9.84], [0.877, 0.109, 9.334], [6.919, 0.976, 10.812], [6.326, 4.7, 9.527], [3.804, 10.355, 8.02], [9.541, 2.095, 12.091], [2.442, 7.147, 5.682], [4.506, 8.368, 6.381], [0.769, 9.697, 8.018], [0.193, 8.203, 5.919], [7.24, 9.977, 11.332], [8.564, 10.112, 12.31], [7.91, 7.113, 8.082], [4.909, 0.551, 8.97], [3.982, 7.783, 11.479], [7.689, 4.542, 8.653], [4.642, 1.789, 9.976], [3.37, 6.848, 8.215], [3.511, 10.271, 12.304], [8.883, 6.833, 10.715], [9.812, 0.535, 11.829], [0.896, 6.57, 24.249], [0.888, 2.568, 22.68], [0.896, 5.093, 22.865], [4.394, 1.316, 24.261], [7.863, 0.291, 17.834], [2.423, 7.931, 19.079], [2.646, 5.42, 24.681], [0.742, 10.356, 20.373], [3.862, 8.671, 14.494], [4.501, 8.023, 19.666], [6.143, 3.979, 23.155], [6.146, 0.168, 24.687], [0.892, 1.313, 24.26], [7.892, 10.347, 22.866], [3.617, 2.865, 18.422], [0.534, 8.858, 18.881], [3.103, 1.21, 20.55], [3.302, 9.881, 18.584], [5.932, 6.876, 18.402], [4.235, 2.812, 20.384], [7.894, 6.569, 24.251], [4.391, 7.817, 22.673], [0.894, 10.348, 22.859], [0.99, 5.214, 20.492], [2.643, 2.61, 24.635], [7.889, 2.57, 22.675], [9.421, 5.129, 18.246], [10.027, 2.639, 19.212], [6.146, 7.859, 24.628], [7.893, 1.318, 24.259], [4.395, 10.344, 22.872], [2.644, 3.978, 23.159], [9.651, 4.112, 20.901], [4.999, 0.833, 17.226], [2.521, 9.29, 20.982], [9.494, 7.539, 16.315], [6.144, 9.231, 23.157], [9.643, 9.234, 23.145], [8.271, 4.07, 16.94], [4.374, 6.114, 20.869], [4.353, 5.665, 18.958], [4.395, 6.564, 24.256], [2.638, 7.862, 24.626], [9.636, 2.614, 24.637], [7.89, 7.819, 22.666], [9.712, 7.133, 18.347], [1.074, 6.35, 18.773], [9.645, 5.424, 24.679], [4.393, 5.093, 22.866], [9.971, 6.878, 13.336], [9.644, 7.865, 24.616], [4.398, 10.064, 20.391], [4.391, 2.566, 22.676], [2.643, 9.23, 23.151], [9.957, 1.277, 20.581], [9.596, 9.235, 21.03], [2.458, 6.702, 20.768], [5.572, 1.285, 19.794], [7.891, 8.241, 20.633], [9.645, 0.17, 24.677], [6.144, 5.418, 24.679], [6.857, 2.664, 16.544], [7.897, 2.98, 19.048], [7.778, 4.842, 20.148], [2.639, 0.168, 24.68], [6.499, 6.562, 20.551], [7.894, 5.097, 22.864], [0.896, 7.819, 22.662], [6.141, 2.61, 24.63], [9.642, 3.981, 23.16], [5.896, 4.099, 20.968], [2.901, 4.276, 21.062], [1.783, 4.525, 16.827], [9.173, 6.58, 20.326], [6.612, 1.521, 18.043], [8.956, 6.304, 14.935], [6.228, 9.367, 21.056], [6.946, 5.184, 18.296], [3.668, 5.674, 15.161], [9.856, 4.807, 15.486], [3.022, 1.159, 17.86], [1.16, 3.751, 19.233], [1.105, 1.021, 18.608], [2.537, 7.607, 17.066], [2.394, 1.286, 16.174], [5.509, 7.624, 16.638], [7.422, 5.497, 15.674], [4.909, 0.551, 14.574], [9.755, 2.595, 17.165], [5.548, 2.138, 12.724], [3.864, 7.402, 15.751], [10.241, 0.174, 16.495], [5.413, 4.793, 13.296], [7.772, 7.976, 18.62]]}, "structure_after_r2SCAN": {"cell_angstrom": [10.5, 10.5, 30.0], "elements": "O Si O O O Si Si Si Si O O Si O O Si O O Si O O O Si O O O O O Si Si Si O O O O O Si O Si O Si O O O Si Si O O O Si Si O O Si O Si O O O O O O Si O O Si O O O O O O Si Hf O O Hf O Hf O Hf O O Hf O Hf O O O O O Hf Hf Hf O O Hf O O O Hf O Hf O Hf O O O O Hf Hf Hf Hf O Hf O O O Hf O O O O O Hf O Hf O O O O Hf O O O O Hf O O O O O Hf O O Ba O Nb Nb O O O O Nb O O O O O O Ba O O Nb Ba Ba O", "tags": "0001011010000111101011011110001101000101110000011001111010000110010101112222112111222211111122212211222211112211122221122121221111122111212222111111111111111111111111", "positions_angstrom": [[9.705, 2.914, 5.395], [5.353, 4.503, 6.805], [2.316, 9.972, 5.919], [6.462, 3.599, 10.697], [0.91, 6.389, 7.735], [9.038, 6.213, 12.166], [4.594, 9.27, 11.486], [0.956, 6.766, 6.136], [2.384, 7.291, 11.562], [6.154, 0.969, 8.001], [7.594, 1.298, 5.833], [10.492, 2.656, 8.545], [0.578, 3.699, 7.449], [7.464, 8.832, 10.152], [5.794, 2.151, 11.126], [1.68, 7.341, 10.104], [1.982, 10.084, 10.361], [9.18, 1.547, 6.171], [5.007, 9.764, 10.014], [6.654, 5.392, 6.426], [1.294, 3.418, 11.693], [1.945, 9.936, 11.972], [1.204, 1.643, 8.923], [0.721, 0.273, 12.626], [7.715, 6.27, 13.108], [6.015, 9.407, 12.302], [9.429, 4.652, 12.026], [7.882, 5.614, 7.432], [3.874, 9.891, 6.456], [2.011, 6.292, 8.921], [1.643, 8.424, 12.436], [6.436, 6.245, 10.109], [5.508, 2.968, 6.288], [2.248, 5.81, 12.13], [10.183, 0.298, 5.822], [0.75, 9.684, 6.385], [4.953, 0.424, 5.753], [7.681, 7.283, 9.727], [9.308, 1.839, 7.77], [2.495, 4.439, 11.215], [10.014, 0.172, 10.234], [3.959, 3.983, 11.464], [0.666, 5.363, 5.313], [6.073, 1.426, 6.435], [3.725, 6.947, 6.618], [9.153, 5.271, 6.587], [5.13, 4.514, 8.426], [2.143, 4.856, 9.647], [10.201, 3.402, 11.424], [10.303, 4.247, 6.128], [4.221, 5.457, 6.161], [9.916, 3.368, 9.842], [0.877, 0.112, 9.324], [6.944, 0.954, 10.802], [6.326, 4.694, 9.529], [3.804, 10.355, 8.02], [9.52, 2.086, 12.098], [2.442, 7.147, 5.682], [4.506, 8.368, 6.381], [0.769, 9.697, 8.018], [0.193, 8.203, 5.919], [7.244, 9.95, 11.324], [8.579, 10.092, 12.289], [7.91, 7.113, 8.082], [4.909, 0.551, 8.97], [3.962, 7.779, 11.474], [7.689, 4.542, 8.653], [4.647, 1.78, 9.986], [3.37, 6.848, 8.215], [3.52, 10.276, 12.27], [8.943, 6.834, 10.673], [9.813, 0.534, 11.805], [0.812, 6.378, 24.109], [0.803, 2.375, 22.541], [0.811, 4.901, 22.725], [4.31, 1.124, 24.121], [7.808, 0.116, 17.706], [2.346, 7.736, 18.96], [2.561, 5.227, 24.541], [0.637, 10.164, 20.245], [3.757, 8.697, 14.466], [4.425, 7.838, 19.517], [6.059, 3.787, 23.015], [6.061, -0.025, 24.547], [0.808, 1.12, 24.121], [7.807, 10.154, 22.727], [3.612, 2.701, 18.284], [0.454, 8.667, 18.748], [3.03, 1.031, 20.338], [3.22, 9.682, 18.428], [5.856, 6.704, 18.266], [4.178, 2.636, 20.247], [7.81, 6.376, 24.112], [4.306, 7.624, 22.533], [0.81, 10.156, 22.719], [0.932, 5.008, 20.359], [2.558, 2.417, 24.495], [7.805, 2.377, 22.535], [9.296, 4.933, 18.184], [9.958, 2.466, 19.059], [6.062, 7.666, 24.489], [7.809, 1.125, 24.119], [4.31, 10.152, 22.732], [2.56, 3.785, 23.019], [9.587, 3.933, 20.762], [4.937, 0.639, 17.165], [2.44, 9.116, 20.837], [9.427, 7.443, 16.248], [6.059, 9.038, 23.017], [9.559, 9.041, 23.005], [8.21, 3.898, 16.804], [4.316, 5.919, 20.736], [4.271, 5.472, 18.827], [4.31, 6.371, 24.116], [2.553, 7.669, 24.486], [9.552, 2.421, 24.497], [7.805, 7.626, 22.526], [9.639, 6.948, 18.256], [0.99, 6.157, 18.655], [9.561, 5.232, 24.539], [4.309, 4.9, 22.726], [10.049, 6.802, 13.314], [9.56, 7.672, 24.476], [4.322, 9.87, 20.242], [4.306, 2.373, 22.536], [2.558, 9.038, 23.011], [9.875, 1.099, 20.426], [9.506, 9.056, 20.894], [2.394, 6.504, 20.644], [5.521, 1.098, 19.703], [7.799, 8.063, 20.502], [9.561, -0.023, 24.537], [6.06, 5.225, 24.54], [6.777, 2.496, 16.432], [7.82, 2.804, 18.922], [7.713, 4.667, 19.996], [2.555, -0.025, 24.54], [6.417, 6.381, 20.404], [7.809, 4.904, 22.724], [0.812, 7.626, 22.522], [6.056, 2.418, 24.49], [9.558, 3.789, 23.02], [5.816, 3.93, 20.83], [2.821, 4.064, 20.928], [1.854, 4.422, 16.702], [9.085, 6.415, 20.213], [6.551, 1.336, 17.938], [8.978, 6.199, 14.87], [6.135, 9.172, 20.926], [6.85, 5.013, 18.144], [3.677, 5.638, 14.943], [9.897, 4.728, 15.449], [2.928, 0.995, 17.793], [1.101, 3.569, 19.076], [1.021, 0.825, 18.471], [2.489, 7.361, 16.954], [2.36, 1.157, 16.089], [5.471, 7.471, 16.496], [7.425, 5.303, 15.496], [4.816, 0.573, 14.559], [9.67, 2.416, 17.022], [5.565, 2.126, 12.698], [3.816, 7.334, 15.623], [10.188, -0.049, 16.372], [5.546, 4.762, 13.272], [7.686, 7.791, 18.496]]}, "run_times": ["melt and quench of 2 cells with the learned potential PET-MAD, 64 runs (166 atoms): 2,887 to 5,037 s each on 4 vCPUs (AMD EPYC, Intel Xeon).", "r²SCAN relaxation, 128 runs (166 atoms): 111 to 1,310 s each on 16 vCPUs (AMD EPYC, Intel Xeon).", "HSE06 single point, 4 runs (166 atoms): 377 to 458 s each on 16 vCPUs (AMD EPYC)."]}